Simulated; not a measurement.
{"formula": "K2TeI6", "space_group": "P2_1/c", "property": "spin–orbit splittings at the band edges", "method": {"name": "r²SCAN with spin–orbit coupling", "program": "dft", "known_error": "In our tests on 11 semiconductors with no atom heavier than tellurium, r²SCAN's split-off energies were typically 5% under the measured ones (in Carrier and Wei, arXiv:cond-mat/0403409), while its gaps are usually too narrow, and its spin splittings have had only one test against measurement (Sakano et al., arXiv:1205.3005)."}, "notes": ["The bands, and so the gap, were made self-consistent with spin–orbit coupling, with no atom moved.", "The crystal has an inversion, which with time reversal keeps every level twofold, so no band's spins are split.", "Coordinates of k are in the reciprocal axes of the conventional cell.", "The remaining notes are on the crystal's structure and ground state.", "The gap of a halide in r²SCAN+rVV10 is typically 25 to 35% too narrow, by our tests.", "With spin–orbit coupling a gap in r²SCAN+rVV10 is usually too narrow, so it needn't be nearer the real one than the gap without."], "caution": "The crystal's structure or ground state is in some doubt; see the notes after the results.", "values": {"r²SCAN_gap_without_the_coupling_eV": 1.83, "r²SCAN_gap_with_the_coupling_eV": 1.58, "valence_top_at": "Γ", "conduction_bottom_at": "zone-boundary point k = (0.5, 0, 0)", "valence_spin_splitting_meV": 0, "valence_spin_splitting_coefficient_α_eV_Å": 0, "conduction_spin_splitting_meV": 0, "conduction_spin_splitting_coefficient_α_eV_Å": 0}, "measured": ["Measured: optical gap 1.38 eV (optical)."], "structure": {"cell": {"a": 7.889, "b": 8.269, "c": 13.759, "beta": 124.45}, "sites": [["K", "4e", 0.2818, 0.0854, 0.7532], ["Te", "2a", 0, 0, 0], ["I", "4e", 0.1636, 0.0047, 0.2533], ["I", "4e", 0.2307, 0.6976, 0.0382], ["I", "4e", 0.3529, 0.1968, 0.0466]], "relaxed_in": "r²SCAN+rVV10", "starting_structure": "a calculated one from the Materials Project"}, "ground_state": {"method": "r²SCAN+rVV10", "program": "dft", "energy_above_hull_meV_per_atom": 0, "magnetic_order": "none"}, "notes_on_the_results": {"notes": ["Without the coupling, neither edge is a threefold level that lies clear of the other bands, so no split-off energy is given.", "The remaining notes are on the crystal's structure and ground state.", "Only estimates put some other structures of this formula higher, so one may still be lower. They rest partly on a stored DFT result in the DFT code's r²SCAN, shifted by a fit to the scale of the DFT code's r²SCAN+rVV10, and partly on a structure that a learned potential relaxed, and DFT didn't.", "The ground state's band edges weren't searched for again with spin–orbit coupling, so its gap with that may be too wide."]}, "run_times": {"this_property": ["r²SCAN single point (18 atoms, 18 k-points): 20 s on 4 vCPUs (AMD EPYC).", "r²SCAN single point (18 atoms, 60 k-points): 16 s on 16 vCPUs (AMD EPYC).", "r²SCAN single point with band energies, 5 runs (18 atoms, 18 k-points): from 10 s (bands at 10 k-points) to 25 s (bands at 56 k-points) on 16 vCPUs (AMD EPYC), summing to 77 s.", "r²SCAN+SOC single point with band energies (18 atoms, 18 k-points, with a search for the band edges over many further k-points): 33 s on 16 vCPUs (AMD EPYC).", "Together these used 35 vCPU-minutes."]}}